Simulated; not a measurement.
{"formula": "Er6Zn23", "space_group": "Fm-3m", "property": "electric field gradients and quadrupole couplings", "method": {"name": "r²SCAN", "program": "our DFT code", "known_error": "In our tests on 74 crystals, 83 quadrupole couplings of various elements lay typically 10% from the measured ones, and within 25% four times in five, though small ones can be far off."}, "notes": ["The gradients are for atoms at rest. Vzz is the tensor's principal value of largest size. A coupling is the size of eQVzz/h, for the isotope's tabulated quadrupole moment Q (Stone, IAEA, INDC(NDS)-0833, 2021). A site's number counts its element's sites in the structure's order.", "In our tests on five metals of lanthanides with 4f in the core, each relaxed in both codes, our DFT code's and VASP's gradients at atoms other than the lanthanide and Pt differed by up to a quarter, and small ones and their asymmetries by more.", "Any hyperfine field from the 4f moments of Er is left out.", "The remaining notes are on the crystal's structure and ground state.", "Er is calculated as trivalent, with its 4f electrons held in the core, so their moment and levels are left out. Its PAW file is pslibrary's, regenerated with an added f projector that was set by agreement with VASP."], "caution": "Some of these results are doubtful; see the notes after them.", "values": {"sites": {"Er": {"Vzz_1e21_V_per_m2": null}, "Zn1": {"Vzz_1e21_V_per_m2": 0.0}, "Zn2": {"Vzz_1e21_V_per_m2": 2.58, "asymmetry": 0.77, "Vzz_axis": "along ⟨110⟩", "isotope": "67Zn", "quadrupole_coupling_size_MHz": 7.62, "highest_NQR_line_MHz": 2.09}, "Zn3": {"Vzz_1e21_V_per_m2": -0.76, "asymmetry": 0.0, "Vzz_axis": "along ⟨111⟩ (towards a neighbouring Zn)", "isotope": "67Zn", "quadrupole_coupling_size_MHz": 2.23, "highest_NQR_line_MHz": 0.67}, "Zn4": {"Vzz_1e21_V_per_m2": -0.96, "asymmetry": 0.0, "Vzz_axis": "along ⟨111⟩", "isotope": "67Zn", "quadrupole_coupling_size_MHz": 2.84, "highest_NQR_line_MHz": 0.852}}}, "structure": {"cell": {"a": 12.467}, "sites": [["Er", "24e", 0.2938, 0, 0], ["Zn", "4a", 0, 0, 0], ["Zn", "24d", 0, 0.25, 0.25], ["Zn", "32f", 0.1231, 0.1231, 0.1231], ["Zn", "32f", 0.3285, 0.3285, 0.3285]], "relaxed_in": "r²SCAN", "starting_structure": "a measured one from the Crystallography Open Database"}, "ground_state": {"method": "r²SCAN", "program": "our DFT code", "energy_above_hull_meV_per_atom": 15, "magnetic_order_without_4f_moments": "none"}, "notes_on_the_results": {"notes": ["In 10²¹ V/m², Vzz comes out as +15.8 (asymmetry 0.00) at Er. That isn't given as a value, since the 4f electrons are frozen as a round shell, which leaves out their own gradient.", "At Zn2, a coarser mesh of k-points changes the gradient by 8%.", "At Zn3, a coarser mesh of k-points changes the gradient by 5%.", "At Zn4, a coarser mesh of k-points changes the gradient by 6%."]}, "run_times": {"this_property": ["Our DFT code, r²SCAN single point with electric field gradients (29 atoms, 6×6×6 k-mesh): 20 s on 16 vCPUs (AMD EPYC).", "Our DFT code, r²SCAN single point with electric field gradients (29 atoms, 5×5×5 k-mesh): 45 s on 4 vCPUs (AMD EPYC).", "Together these used 8.3 vCPU-minutes."]}}